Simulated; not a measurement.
{"formula": "Ca4Al6WO16", "space_group": "I-43m", "property": "Bader charges", "method": {"name": "r²SCAN, with Bader's analysis of the density", "program": "our DFT code", "known_error": "In our tests on over 100 crystals, our DFT code's and VASP's mean charges of an element differed by 0.01 e in the median, and by about 0.3 e at most, in perchlorates, where our DFT code's match a calculation with all the electrons."}, "notes": ["Sites are numbered by element in the order of the structure's list, and are given only where an element's atoms differ by 0.05 e or more.", "A Bader charge is not an oxidation state: in a salt it's usually smaller, and in an alloy it also counts how the atoms share the space.", "Our own script averages the atoms' charges, and gives any maximum of the density on a bond between two like atoms of a non-metal or metalloid to those atoms.", "The values leave out spin–orbit coupling.", "The remaining notes are on the crystal's structure and ground state.", "A real form can lie above another if it is made at high pressure or temperature. DFT can also misrank two forms, as r²SCAN puts rutile above anatase, and hcp Co above bcc.", "In a wide-gap oxide of Ti, V, Nb, Ta, Mo or W, the gap in r²SCAN is typically 0 to 15% below the measured edge of absorption, by our tests."], "values": {"mean_charges_e": {"Ca": 1.65, "Al": 2.57, "W": 2.91, "O": -1.56}, "charges_of_unlike_sites_e": {"O1": -1.16, "O2": -1.69}, "mean_basin_volumes_Å3": {"Ca": 13.9, "Al": 3.5, "W": 12.5, "O": 20.0}}, "structure": {"cell": {"a": 9.362}, "sites": [["Ca", "8c", 0.2501, 0.2501, 0.2501], ["Al", "12d", 0.25, 0.5, 0], ["W", "2a", 0, 0, 0], ["O", "8c", 0.3906, 0.3906, 0.3906], ["O", "24g", 0.1542, 0.1542, 0.458]], "relaxed_in": "r²SCAN", "starting_structure": "a calculated one from the Open Quantum Materials Database"}, "ground_state": {"method": "r²SCAN", "program": "our DFT code", "energy_above_hull_meV_per_atom": 53, "magnetic_order": "none"}, "notes_on_the_results": {"notes": ["The remaining notes are on the crystal's structure and ground state.", "Another structure of this formula, one from the Materials Project in space group I-4, lies 17 meV per atom below the crystal."]}, "run_times": {"this_property": ["Our DFT code, r²SCAN single point with Bader charges (27 atoms, 5×5×5 k-mesh): 29 s on 4 vCPUs (AMD EPYC)."]}}